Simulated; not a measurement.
{"formula": "Rb2EuCl4", "space_group": "I4/mmm", "property": "orbital make-up of the electronic states", "method": {"name": "r²SCAN+rVV10, with Löwdin's projections of the states", "program": "our DFT code", "known_error": "In our tests on 61 crystals, our DFT code and VASP agreed within 0.05 eV on a centre and 1 point on a share nine times in ten, but another choice of orbitals often changes a share by 10 to 60% of itself, and typically moves a centre by 0.1 eV, or by 0.3 for an early metal's d and 0.7 for a metal's p."}, "notes": ["Our DFT code projects the states on free atoms' orbitals, made orthogonal by Löwdin's method, and our own script averages over energy, so counts and shares are approximate.", "A shell's centre is the mean energy of the middle 80% of its filled states, over all its element's atoms, and its marks are the means around their 10% and 90% points. Its count includes its share of the bonds, so a formally empty shell has one too.", "Energies are from the valence-band top, and states are counted down to −12 eV, or −17 for Rb 4p, Eu 5d and Cl 3p. A shell may have gaps between its marks, so its centre is a mean and needn't be a level. Weight in a distant band can pull a mark far out, and the centre too.", "The shares of the highest filled and the lowest empty state are means over any states that are degenerate with them. Those within 0.3 eV can differ, since a flatter band nearby can outweigh that state.", "The d shell of Eu is wide enough to take in part of the neighbours' states, so its weight in the filled states can be too high.", "These states are calculated without spin–orbit coupling, which would split Eu 4f and Rb 4p.", "The remaining notes are on the crystal's structure and ground state.", "r²SCAN can make the volume of a compound of divalent Eu 5% too small.", "r²SCAN puts europium's filled 4f states too high, so the real gap may be much wider than r²SCAN's.", "r²SCAN+rVV10 can choose the wrong magnetic order, or give one to a crystal that really has none."], "caution": "Some of these results are doubtful; see the notes after them.", "values": {"filled_shells": {"Rb 4p": {"electrons_per_atom": 6.0, "centre_eV": -13.28, "lower_mark_eV": -13.3, "upper_mark_eV": -13.2}, "Eu 5d": {"electrons_per_atom": 1.0, "centre_eV": -5.92, "lower_mark_eV": -6.7, "upper_mark_eV": -4.9}, "Eu 4f": {"electrons_per_atom": 7.0, "centre_eV": -0.11, "lower_mark_eV": -0.2, "upper_mark_eV": 0.0}, "Cl 3p": {"electrons_per_atom": 5.6, "centre_eV": -5.35, "lower_mark_eV": -6.3, "upper_mark_eV": -4.6}}, "shares_within_0.3_eV_of_the_valence_band_top_percent": {"Eu 4f": 99, "Cl 3p": 1}, "shares_within_0.3_eV_of_the_conduction_band_bottom_percent": {"Eu 5d": 10, "Cl 3p": 1, "the rest": 89}, "shares_of_the_highest_filled_state_percent": {"Eu 4f": 97, "Cl 3p": 3}, "shares_of_the_lowest_empty_state_percent": {"the rest": 100}, "other_spins_edge_below_the_valence_band_top_eV": 4.49, "other_spins_edge_above_the_conduction_band_bottom_eV": 0.06, "top_and_bottom_have_opposite_spins": false}, "structure": {"cell": {"a": 5.51, "c": 16.507}, "sites": [["Rb", "4e", 0, 0, 0.3609], ["Eu", "2a", 0, 0, 0], ["Cl", "4c", 0, 0.5, 0], ["Cl", "4e", 0, 0, 0.17]], "relaxed_in": "r²SCAN+rVV10", "starting_structure": "a calculated one from the Open Quantum Materials Database"}, "ground_state": {"method": "r²SCAN+rVV10", "program": "our DFT code", "energy_above_hull_meV_per_atom": 81, "magnetic_order": "ferromagnetic", "kind_of_order_is_decided_in_this_method": false}, "notes_on_the_results": {"notes": ["The highest energy at which Rb 4p holds most of the states is −13.19 eV, and the next band begins 6.05 eV above that.", "The rest of the states lies in shells that aren't named, such as most elements' outer s, or in no orbital, as between the atoms. At the conduction-band bottom it is so large that the named shells are a poor description. Most metals' empty p shells aren't projected on, so their neighbours' counts and shares take in part of that weight.", "The remaining notes are on the crystal's structure and ground state.", "The magnetic order is undecided, since the lowest states are too close to rank with confidence."]}, "run_times": {"this_property": ["Our DFT code, r²SCAN+rVV10 single point with density of states (7 atoms, 6×6×6 k-mesh, 11×11×11 k-mesh for the density of states, spin-polarised): 30 s on 16 vCPUs (AMD EPYC)."]}}